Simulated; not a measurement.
{"formula": "Cs2ZnSn3Se8", "space_group": "P2_12_12_1", "property": "the band gap in LAK, TASK, mTASK or HLE17, semilocal stand-ins for a hybrid", "method": {"name": "a meta-GGA made for gaps, starting from the crystal as relaxed in r²SCAN+rVV10", "program": "VASP 6.6.1", "settings": {"functional": "mTASK"}, "run_in": "mTASK", "in_general": "Each meta-GGA is self-consistent on the ground state's structure and magnetic order, without spin–orbit coupling. Against measured gaps, our mean signed errors for s–p semiconductors and for insulators over 4.5 eV were: TASK +0.1 and −0.5 eV, mTASK +0.4 and +0.5, LAK −0.2 and −2.4, HLE17 −0.3 and −1.7, and r²SCAN −0.6 and −2.5. All were low for oxides with empty d shells, and TASK averaged −0.7 in oxides and fluorides. VASP gives the levels, and our own scripts find the band edges. Any check in GPAW calls Libxc through a wrapper of our own for LAK and HLE17, and makes some of its PAW files afresh."}, "values": {"band_gap_in_mTASK_in_eV": 2.29, "excess_of_the_least_direct_gap_over_the_band_gap_in_mTASK_in_eV": 0}, "structure": {"cell": {"a": 7.833, "b": 12.569, "c": 18.417}, "sites": [["Cs", "4a", 0.2215, 0.1821, 0.1565], ["Cs", "4a", 0.2492, 0.1228, 0.5523], ["Zn", "4a", 0.0129, 1.0004, 0.3454], ["Sn", "4a", 0.002, 0.4875, 0.651], ["Sn", "4a", 0.224, 0.429, 0.9853], ["Sn", "4a", 0.2419, 0.4444, 0.3201], ["Se", "4a", 0.0085, 0.121, 0.9564], ["Se", "4a", 0.012, 0.1213, 0.7421], ["Se", "4a", 0.0341, 0.8904, 0.2342], ["Se", "4a", 0.0405, 0.8777, 0.4496], ["Se", "4a", 0.232, 0.622, 0.1564], ["Se", "4a", 0.2292, 0.3577, 0.8545], ["Se", "4a", 0.2397, 0.6273, 0.9516], ["Se", "4a", 0.2469, 0.1319, 0.3507]], "relaxed_in": "r²SCAN+rVV10", "starting_structure": "a measured one from the Crystallography Open Database"}, "notes_on_the_results": {"notes": ["Band gap in mTASK, by VASP, on the structure that r²SCAN+rVV10 gave: 2.29 eV, direct, at Γ.", "Band gap in r²SCAN+rVV10 itself, by our DFT code in the ground state: 1.51 eV, direct, at Γ."]}, "run_times": {"this_calculation": ["VASP, mTASK ground state and band-edge search (56 atoms, 6 k-points): 61 min on 60 vCPUs (Intel Xeon)."]}}